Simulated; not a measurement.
{"material": "amorphous Si₆₇Ca₃₃ oxide", "family": "silicate glasses and oxynitrides", "design": {"base": "Si", "second": "Ca", "second_percent": 33, "third": null, "third_percent": 0, "fourth": null, "fourth_percent": 0, "nitrogen": 0}, "nominal_atomic_percent": {"Ca": 12.36, "O": 62.55, "Si": 25.09}, "method": "One cell of this glass, which learned potentials quenched from the melt and DFT then relaxed. One cell's values scatter about the glass's. Springs kept the hot anions from pairing. So fast a quench leaves more disorder than a real glass has, and the composition may really crystallise or unmix. VASP then calculated the cells in r²SCAN+rVV10 at one k-point, without spin. A cell counts as relaxed if no force is over 0.15 eV/Å. A learned potential proposes how the ions follow a strain or a field, and directions in which it slides are pinned. That can leave one cell's modulus a fifth too high. The moduli are Voigt's averages, an upper bound. Neighbours are counted within 1.32 times the cation's usual distance to its three nearest anions, and their means are over the cations. The mean bond length averages each kind of bond's median. The formation energy is from the elements' crystals and molecules, whose runs had their own cutoff and k-meshes, with no correction. The electrons' responses are plain r²SCAN's. The spectrum is of independent electrons on a finer mesh, with the empty bands raised by HSE06's shift. Tauc's line is fitted where α is 30,000 to 200,000 per cm, and no gap is given where it ends well below the cells' lowest transitions. The index is at 633 nm, from ε∞ in a finite field, with that spectrum's dispersion.", "check_against_measurements": {"summary": "Against measurements on dense films and bulk glasses of oxides and oxynitrides, this method's mean error, and its root-mean-square error in a change, were: density 1% low and 5% (45 cases); Young's modulus 18% low and 21% (29 cases); index 1% high and 3% (34 cases); dielectric constant κ 3% low and 37% (76 cases); Tauc gap 13% low and 23% (31 cases, and 1 with no value). Over amorphous materials of all sorts, they were 1% high and 2% for 50 bond lengths, and 1% high and 13% for 53 coordination numbers. No formation energy or thermal conductivity was compared.", "properties": {"density": {"bar": "met", "least_change_taken_as_resolved": "12%"}, "Young's modulus": {"bar": "missed, with an error in a change of 21% (23% among films), against a bar of 11% and 64% for predicting no change", "least_change_taken_as_resolved": "26%"}, "refractive index": {"bar": "missed, with an error in a change of 4.1% among films, against a bar of 3.5% and 19% for predicting no change", "least_change_taken_as_resolved": "7%"}, "dielectric constant κ": {"bar": "missed, with an error in a change of 37% (45% among films), against a bar of 15% and 90% for predicting no change", "least_change_taken_as_resolved": "57%"}, "Tauc gap": {"bar": "missed, with an error in a change of 23%, against a bar of 9% and 39% for predicting no change", "least_change_taken_as_resolved": "26%"}, "mean bond length": {"bar": "missed, with an error in a change of 2.7% among films, against a bar of 2% and 22% for predicting no change", "least_change_taken_as_resolved": "4%"}, "mean coordination number": {"bar": "missed, with an error in a change of 13% (15% among films), against a bar of 10% and 69% for predicting no change", "least_change_taken_as_resolved": "17%"}}}, "atoms_in_the_cell": {"Ca": 12, "O": 62, "Si": 25}, "density_g_per_cm3": 2.681, "youngs_modulus_gpa": 78.435, "mean_coordination": 4.622, "mean_bond_length_angstrom": 1.926, "formation_energy_ev_per_atom": -3.128, "static_dielectric_constant": 6.625, "refractive_index": 1.591, "tauc_gap_ev": 6.475, "bulk_modulus_gpa": 58.366, "shear_modulus_gpa": 30.734, "electronic_dielectric_constant": 2.496, "hse06_gap_between_levels_at_gamma_ev": 5.352, "failures": [], "structure_from_the_learned_potential": {"cubic_cell_side_angstrom": 11.062, "positions_angstrom": {"Ca": [[4.633, 11.049, 10.755], [0.786, 9.699, 5.842], [5.244, 8.336, 2.526], [0.663, 4.49, 6.974], [10.216, 8.393, 2.532], [2.227, 8.297, 8.9], [10.072, 4.58, 3.657], [4.053, 2.35, 2.065], [5.326, 4.48, 4.551], [2.496, 4.375, 9.449], [7.293, 5.489, 1.688], [4.827, 8.411, 6.017]], "O": [[7.422, 2.519, 4.361], [6.509, 7.55, 7.73], [1.456, 1.936, 2.362], [0.245, 1.676, 9.211], [0.649, 7.235, 1.474], [3.368, 3.913, 3.725], [3.899, 0.07, 6.095], [0.299, 4.345, 9.218], [6.547, 1.726, 6.632], [6.026, 3.583, 2.462], [2.937, 8.616, 1.777], [10.96, 3.011, 0.474], [2.086, 2.86, 7.729], [0.509, 0.997, 6.604], [7.015, 4.217, 10.7], [10.902, 0.867, 4.087], [2.255, 0.018, 4.172], [9.155, 7.46, 7.612], [0.996, 4.422, 2.597], [3.286, 0.174, 1.414], [2.383, 8.089, 5.998], [8.302, 9.971, 2.716], [7.634, 6.046, 5.943], [0.88, 10.382, 2.048], [4.199, 6.203, 5.696], [2.286, 0.209, 8.212], [2.233, 5.998, 7.591], [8.598, 3.693, 2.361], [6.471, 6.309, 3.645], [4.684, 1.257, 3.872], [8.615, 7.496, 1.286], [2.852, 6.58, 0.021], [4.812, 0.791, 8.452], [5.87, 3.156, 8.66], [9.144, 5.572, 10.701], [6.418, 9.673, 9.509], [7.334, 0.947, 9.057], [0.252, 8.945, 7.9], [4.522, 9.59, 4.163], [8.907, 9.903, 8.664], [7.369, 8.432, 4.734], [5.374, 6.568, 1.086], [9.122, 3.143, 9.612], [10.812, 3.276, 5.327], [6.026, 10.117, 1.3], [7.424, 10.921, 5.0], [2.203, 9.708, 10.633], [1.664, 5.602, 4.986], [7.933, 5.216, 8.355], [4.822, 7.5, 9.752], [9.169, 6.591, 3.856], [10.044, 7.999, 10.039], [7.473, 7.38, 10.036], [2.856, 6.28, 2.692], [2.492, 3.538, 0.542], [8.278, 10.68, 0.108], [5.074, 2.271, 10.997], [4.074, 9.365, 8.017], [7.422, 1.278, 1.984], [9.122, 1.428, 6.041], [4.625, 4.881, 10.172], [9.837, 9.428, 4.726]], "Si": [[7.824, 6.564, 7.455], [2.288, 10.024, 1.123], [3.763, 10.882, 7.65], [2.663, 6.503, 6.088], [7.365, 2.729, 2.709], [8.32, 9.735, 4.363], [6.248, 8.077, 9.268], [9.911, 8.612, 8.526], [1.311, 1.494, 7.974], [6.165, 1.648, 8.18], [1.21, 3.241, 1.406], [7.728, 6.836, 4.487], [1.138, 0.557, 3.121], [5.602, 3.538, 10.232], [2.207, 7.163, 1.483], [8.328, 4.527, 9.778], [3.942, 0.003, 4.437], [10.612, 1.707, 5.474], [7.446, 10.781, 1.549], [4.477, 6.362, 10.892], [8.898, 7.185, 10.842], [7.813, 10.578, 9.628], [7.615, 1.379, 5.477], [2.272, 5.016, 3.532], [10.731, 3.051, 9.91]]}}, "structure_relaxed_by_dft": {"cubic_cell_side_angstrom": 11.044, "positions_angstrom": {"Ca": [[4.611, 11.015, 10.724], [0.8, 9.676, 5.828], [5.249, 8.334, 2.52], [0.637, 4.495, 6.97], [10.195, 8.383, 2.534], [2.227, 8.279, 8.879], [10.048, 4.582, 3.654], [4.055, 2.344, 2.057], [5.32, 4.451, 4.553], [2.471, 4.393, 9.438], [7.27, 5.492, 1.68], [4.833, 8.376, 6.0]], "O": [[7.417, 2.529, 4.348], [6.504, 7.529, 7.712], [1.461, 1.924, 2.345], [0.244, 1.664, 9.194], [0.629, 7.206, 1.473], [3.36, 3.883, 3.727], [3.887, 0.096, 6.081], [0.276, 4.333, 9.204], [6.532, 1.737, 6.618], [6.011, 3.585, 2.448], [2.92, 8.592, 1.788], [10.933, 2.993, 0.479], [2.081, 2.869, 7.72], [0.522, 0.993, 6.586], [6.992, 4.218, 10.695], [10.884, 0.871, 4.072], [2.263, 0.016, 4.156], [9.156, 7.447, 7.592], [0.983, 4.401, 2.604], [3.283, 0.168, 1.421], [2.389, 8.072, 5.96], [8.277, 9.947, 2.716], [7.64, 6.018, 5.933], [0.876, 10.352, 2.043], [4.196, 6.168, 5.697], [2.293, 0.211, 8.21], [2.213, 5.997, 7.583], [8.589, 3.698, 2.345], [6.459, 6.305, 3.642], [4.705, 1.257, 3.858], [8.586, 7.511, 1.296], [2.834, 6.573, 0.02], [4.813, 0.789, 8.436], [5.856, 3.17, 8.642], [9.13, 5.567, 10.705], [6.412, 9.663, 9.48], [7.331, 0.961, 9.042], [0.269, 8.942, 7.883], [4.524, 9.573, 4.163], [8.896, 9.896, 8.626], [7.36, 8.42, 4.757], [5.353, 6.563, 1.095], [9.089, 3.12, 9.615], [10.803, 3.277, 5.317], [6.01, 10.102, 1.283], [7.407, 10.91, 4.996], [2.217, 9.681, 10.613], [1.657, 5.586, 4.981], [7.932, 5.201, 8.35], [4.808, 7.486, 9.731], [9.162, 6.597, 3.851], [10.027, 7.994, 10.021], [7.457, 7.363, 10.025], [2.842, 6.252, 2.685], [2.484, 3.554, 0.54], [8.278, 10.656, 0.104], [5.064, 2.25, 10.97], [4.076, 9.343, 7.99], [7.423, 1.276, 1.974], [9.109, 1.435, 6.035], [4.602, 4.87, 10.166], [9.828, 9.425, 4.722]], "Si": [[7.825, 6.544, 7.446], [2.285, 10.0, 1.125], [3.765, 10.864, 7.632], [2.658, 6.484, 6.076], [7.355, 2.73, 2.693], [8.304, 9.724, 4.365], [6.237, 8.065, 9.248], [9.904, 8.606, 8.504], [1.315, 1.491, 7.96], [6.159, 1.658, 8.168], [1.202, 3.235, 1.403], [7.717, 6.827, 4.488], [1.139, 0.552, 3.111], [5.584, 3.533, 10.219], [2.19, 7.14, 1.483], [8.315, 4.518, 9.78], [3.948, 0.009, 4.427], [10.599, 1.705, 5.463], [7.438, 10.761, 1.539], [4.462, 6.353, 10.875], [8.884, 7.184, 10.835], [7.809, 10.567, 9.603], [7.601, 1.39, 5.468], [2.263, 4.99, 3.532], [10.699, 3.031, 9.899]]}}, "run_times": ["melt and quench on the learned potential PET-MAD-S 1.6 (with VASP's single points, to correct its pressure), 6 runs (99 to 101 atoms): 5,994 to 7,785 s each on 4 vCPUs (AMD EPYC).", "r²SCAN+rVV10 relaxation in VASP, 6 runs (99 to 101 atoms): 273 to 1,061 s each on 16 vCPUs (AMD EPYC, Intel Xeon).", "r²SCAN response to a field in VASP, 4 runs (99 to 101 atoms): 847 to 1,763 s each on 16 vCPUs (AMD EPYC, Intel Xeon).", "r²SCAN+rVV10 force constants in VASP, 4 runs (99 to 101 atoms): 529 to 821 s each on 16 vCPUs (AMD EPYC, Intel Xeon).", "r²SCAN+rVV10 elastic constants in VASP, 6 runs (99 to 101 atoms): 810 to 1,422 s each on 16 vCPUs (AMD EPYC).", "HSE06 levels in VASP, 4 runs (99 to 101 atoms): 155 to 305 s each on 16 vCPUs (AMD EPYC).", "r²SCAN optical spectrum in VASP, 4 runs (99 to 101 atoms): 782 to 958 s each on 16 vCPUs (AMD EPYC).", "r²SCAN response to a field in VASP (again, by damped steps, as the Born charges had missed their sum rule) (99 atoms): 3,427 s on 16 vCPUs (AMD EPYC)."]}